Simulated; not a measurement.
{"formula": "Li4Cd2Sn", "space_group": "R-3m", "property": "relaxed structure and formation energy", "method": {"name": "r²SCAN", "program": "dft", "known_error": "On alloys and other crystals with few anions or none in our tests, it missed measured formation enthalpies by 0.05 eV per atom and volumes by 1.5% on average. Its competing phases and elements may have used any of our builds. Put on one zero, their energies agreed within 0.13 meV per atom in nine of ten, but about one magnetic run in fifty ended in another state."}, "notes": ["A learned potential took the relaxation's first steps, and DFT finished it. No distortion of lower symmetry was looked for, except any that an order of spins or orbitals brings, so the crystal may be unstable against one.", "The values with spin–orbit coupling rest on a further run, with no atom moved. All the others leave it out.", "The hull is built from a list of measured and predicted phases of these elements, in the same method. Most of those were relaxed by a learned potential and then loosely by DFT, which in a few left the potential's cell as it was.", "The states at the Fermi level are averaged over about 0.1 eV.", "A label such as Li1 counts that element's sites, in the structure's order.", "The formation energy is relative to bcc Li, hcp Cd and grey Sn.", "Our list of phases has no other structure of this formula, so none was compared.", "r²SCAN puts grey tin, the reference for Sn, about 0.1 eV per atom too far below white tin, the metal (against the real difference in Mehl et al., arXiv:2010.07168). So a metal's formation energy can be about 0.1 eV too high for each Sn atom, as our fit to measured intermetallics also finds, with a wide scatter. That changes its energy above the hull only where elemental Sn is a competing phase."], "values": {"formation_energy_eV_per_atom": -0.355, "energy_above_hull_meV_per_atom": 2, "cohesive_energy_eV_per_atom": 2.03, "band_gap_eV": 0.0, "states_at_fermi_level_per_eV_per_atom": 0.22, "unenhanced_sommerfeld_coefficient_mJ_per_K2_per_mol_of_atoms": 0.51, "density_g_per_cm3": 4.76, "volume_Å3_per_atom": 18.5, "magnetic_order": "none", "formation_energy_with_spin_orbit_eV_per_atom": -0.356, "band_gap_with_spin_orbit_eV": 0.0, "states_at_fermi_level_with_spin_orbit_per_eV_per_atom": 0.21, "dimensions_of_bonding": 3, "is_polar": false, "nearest_neighbours_Å": {"Li–Li": 2.82, "Li–Cd": 2.85, "Cd–Sn": 2.89}, "neighbours": {"Li1": "4 Li (1 at 2.82 and 3 at 2.84 Å), 4 Cd (1 at 2.85 and 3 at 3.31 Å) and 3 Sn at 2.90 Å", "Li2": "5 Li (1 at 2.82, 3 at 2.84 and 1 at 3.09 Å), 6 Cd (3 at 2.92 and 3 at 3.39 Å) and 3 Sn at 3.27 Å", "Cd": "10 Li (4 at 2.85 to 2.92 and 6 at 3.31 to 3.39 Å), 3 Cd at 2.89 Å and 1 Sn at 2.89 Å", "Sn": "2 Cd at 2.89 Å and 12 Li (6 at 2.90 and 6 at 3.27 Å)"}, "lowest_mixture_of_other_formulas": [{"formula": "Li3CdSn", "space_group": "Cmcm", "share_of_atoms": 0.714, "formation_energy_eV_per_atom": -0.395, "structure_is_by_analogy": true}, {"formula": "LiCd", "space_group": "Fd-3m", "share_of_atoms": 0.286, "formation_energy_eV_per_atom": -0.262, "structure_is_from": "the Materials Project"}], "energy_above_that_mixture_meV_per_atom": 2}, "structure": {"cell": {"a": 4.711, "c": 20.22}, "sites": [["Li", "6c", 0, 0, 0.2838], ["Li", "6c", 0, 0, 0.4235], ["Cd", "6c", 0, 0, 0.1428], ["Sn", "3a", 0, 0, 0]], "relaxed_in": "r²SCAN", "before_relaxation": {"source": "a guess, made by putting other elements into another crystal's structure, and relaxing or resizing it with learned potentials", "space_group": "R-3m", "cell": {"a": 4.718, "c": 20.089}, "sites": [["Li", "6c", 0, 0, 0.2834], ["Li", "6c", 0, 0, 0.4243], ["Cd", "6c", 0, 0, 0.1432], ["Sn", "3a", 0, 0, 0]]}}, "notes_on_the_results": {"notes": ["The relaxed crystal is itself among the listed phases, one built by analogy with a form of Li₄Zn₂Sn.", "No moments survive from a start with parallel spins."]}, "run_times": {"relaxation_and_ground_state": ["The learned potential PET-MAD, first guess at the structure, which DFT may not use (7 atoms): 14 s on 4 vCPUs (Intel Xeon).", "r²SCAN single point, 4 runs (7 atoms): from 11 s (864 k-points) to 16 s (256 k-points, spin-polarised, light settings) on 4 vCPUs (Intel Xeon), summing to 50 s.", "r²SCAN relaxation (7 atoms, 320 k-points, 5 steps): 18 s on 4 vCPUs (Intel Xeon).", "r²SCAN single point with band energies (7 atoms, 392 k-points, bands at 168 k-points): 15 s on 4 vCPUs (Intel Xeon).", "r²SCAN single point with density of states (7 atoms, 196 k-points, 1,568-point k-mesh for the density of states): 12 s on 4 vCPUs (Intel Xeon).", "r²SCAN+SOC single point with density of states (7 atoms, 196 k-points, 1,568-point k-mesh for the density of states): 13 s on 16 vCPUs (Intel Xeon).", "Together these used 11 vCPU-minutes."]}}